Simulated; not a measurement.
{"formula": "H2S", "space_group": "Pbcm", "property": "refractive index and optical absorption", "method": {"name": "r²SCAN+rVV10 by independent particles, moved to HSE06's gap, without excitons, local fields, phonons or spin–orbit coupling", "program": "dft", "known_error": "In our tests on three crystals of molecules or rare-gas atoms the refractive index was 6 to 9% too high, partly because their relaxed cells are denser than the measured ones."}, "notes": ["The onsets rest on HSE06's gap, which is too narrow in such crystals, and leave out excitons, which lower a real edge and so take back much of that error, or reverse it. In our two tests, that gap lay 0.3 and 0.4 eV above the measured edge of absorption.", "Coordinates of k are in the reciprocal axes of the conventional cell.", "The remaining notes are on the crystal's structure and ground state.", "In a crystal of molecules, the gap in r²SCAN+rVV10 was typically 35 to 45% narrower than by G₀W₀ in our tests."], "values": {"refractive_index_at_long_wavelengths": 1.76, "electronic_permittivity": 3.09, "refractive_index_at_589_nm": 1.79, "refractive_index_at_589_nm_by_polarisation": {"along a": 1.76, "along b": 1.81, "along c": 1.8}, "birefringence_at_long_wavelengths": 0.042, "birefringence_at_589_nm": 0.051, "abbe_number": 32, "onset_of_direct_absorption_at_1_per_μm_eV": 5.85, "onset_above_band_gap_eV": 0.18, "onset_of_direct_absorption_at_10_per_μm_eV": 5.96, "direct_absorption_at_589_nm_per_μm": 0, "efficiency_of_an_ideal_solar_cell_0.5_μm_thick_by_direct_absorption_percent": 0.0}, "measured": ["Measured on H2S (Pbcm): refractive index 1.633 (film, at 670 nm, 80 K, two-angle laser interferometry)."], "structure": {"cell": {"a": 4.008, "b": 12.934, "c": 6.495}, "sites": [["H", "4d", 0.1852, 0.2209, 0.25], ["H", "4d", 0.2025, 0.0677, 0.25], ["H", "8e", 0.3177, 0.6237, 0.598], ["S", "4d", 0.0363, 0.6416, 0.25], ["S", "4d", 0.4591, 0.3953, 0.25]], "relaxed_in": "r²SCAN+rVV10", "starting_structure": "a calculated one from the Materials Project"}, "ground_state": {"method": "r²SCAN+rVV10", "program": "dft", "energy_above_hull_meV_per_atom": 0, "magnetic_order": "none"}, "notes_on_the_results": {"notes": ["Every transition is moved up by 0.89 eV, which makes the least direct gap 5.71 eV, as in HSE06. The band gap in HSE06 is 5.68 eV, and without phonons nothing is absorbed between the two.", "The transition across r²SCAN+rVV10's least direct gap, at the zone-boundary point k = (0.5, 0, 0), is forbidden or nearly so: its Kane energy 2|p|²/m is under 0.01 eV. The first transition at that point whose mean Kane energy is 1 eV or more lies 0.29 eV higher.", "Some polarisation reaches 1 per μm at 5.83 eV, and at 5.93 eV all of them do, a spread of 0.10 eV. By axis, it is first reached at 5.93 eV along a, 5.83 eV along b and 5.89 eV along c.", "Up to 13 eV, the mean ε₂, smoothed by 0.1 eV, has peaks of 5.0 at 7.1 eV, 3.6 at 10.0 eV and 3.9 at 12.1 eV."]}, "run_times": {"this_property": ["HSE06 single point with band energies (24 atoms, 20 k-points, bands at 7 k-points): 10 s on 16 vCPUs (Intel Xeon 6975P-C).", "r²SCAN+rVV10 single point with independent-particle optics (24 atoms, 60 k-points, 30-point k-mesh for the optics, 105 bands, k·p interpolation between the k-points): 55 s on 4 vCPUs (AMD EPYC).", "r²SCAN+rVV10 single point with independent-particle optics (24 atoms, 60 k-points, 1 k-point for the optics, 46 empty bands): 27 s on 4 vCPUs (AMD EPYC).", "Together these used 8.1 vCPU-minutes."]}}